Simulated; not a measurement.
{"reaction": "[Mn(OH)₄(H₂O)₂]⁻ + e⁻ ⇌ [Mn(OH)₄]²⁻ + 2 H₂O", "what": "Reduction of Mn(III) with only water's ligands, at a net charge of −1, to Mn(II), with no proton", "about": "An equilibrium in water at 25 °C and infinite dilution, of the sort that decides what wet etches, cleans and polishes dissolve and keep in solution. A complex here has one central atom, and is given in its lowest form found, with whatever number of bound waters that has. Ions and ligands are crossed to fill series, so many of these species would really precipitate, polymerise or react further, or form too slowly to be seen, and none of that is considered.", "series": ["Reduction of M(III) with only water's ligands, at a net charge of −1, to M(II), with no proton", "Reduction of Mn(III) with only water's ligands, at a net charge of q, to Mn(II), with no proton"], "method": {"solvent": "There are two models of the water, both inside a continuum. The fuller one gives each solute 12 explicit outer waters, beyond any that are bound to its centre. The other has no outer waters. The continuum has no hydrogen bonds, and hydrates small or highly charged ions too weakly, so without outer waters a reaction that neutralises charge is often too favourable by many powers of ten.", "structures": "The learned potential OrbMol-v2, with a cheap continuum and corrections from DFT, searched the number of bound waters, the donors, the protons' places, the shape and the conformation. The lowest forms were then relaxed in B3LYP-D4 by PySCF, in C-PCM water with SMD's radii, with def2-SVP on H to F, def2-TZVP on heavier atoms (less the main groups' f functions), and diffuse functions on N, chalcogens and halogens. They were ranked by their free energy in ωB97M-V, the main method, less 8 kJ/mol for each bound water, which is our estimate of its gain from outer waters. The lowest was given outer waters, as were any close second and any likely form with one or two more bound waters, which may last only among outer ones. The lowest of those was then taken, by that method and the potential's vibrations, or by DFT's own where those were in doubt. It's used in every method. The model with no outer waters uses the form from which that cluster was begun, which needn't be its own lowest. Except under its clusters, a species is described below as it is with no outer waters.", "outer_waters": "The learned potential searched about 250 arrangements of the outer waters on that form, and B3LYP-D4 relaxed the whole of the likeliest cluster in which the solute keeps its protons and ligands. Its vibrations are from one-sided differences of DFT's forces, less the potential's estimate of their anharmonic error. A solute X has the chemical potential of X(H₂O)₁₂, less that of (H₂O)₁₂ at a twelfth of the liquid's concentration. One minimum so stands for the liquid's many arrangements. Bound waters may come off as it relaxes, which leaves more than 12 outer ones, and those further ones are subtracted at water's own chemical potential. The solute's conformation isn't searched again among the waters, so it may keep an inner hydrogen bond that they would really open. A free ligand, or an ion with only water's ligands, usually has the mean of two or three independent searches. Any CCSD(T) value with outer waters is ωB97M-V's, plus what CCSD(T) changes in the reaction without them, in which each proton is for this counted as H₃O⁺ less H₂O. There is none if a species has another form among the waters.", "free_energies": "All methods share the terms for nuclear motion: a rigid rotor with B3LYP-D4's unscaled harmonic vibrations, from differences of its forces, with Grimme's free-rotor entropy for modes under about 100 cm⁻¹. Small imaginary wavenumbers, which waters' nearly free turns often give, count as real. The terms include the spin's multiplicity and the symmetry number, which for a complex and its clusters is that of its donors on the nearest ideal polyhedron, halved if it's chiral and its ligand isn't. A linear complex has the whole molecule's, if that is larger. Other forms, conformers and orbital degeneracy aren't counted. Solutes are at 1 mol/L, and water is the pure liquid.", "stand_ins": "So it searched again, with a closed-shell element standing in for the centre, for the forms and outer waters of [Mn(OH)₄(H₂O)₂]⁻, and for the forms and outer waters of [Mn(OH)₄]²⁻. DFT relaxed both results with the real element, and the second was taken if it was clearly lower or a new form.", "energies": "Final energies are single points by PySCF, in the def2-TZVPD basis with density fitting, in SMD's continuum of water at 25 °C, with SMD18's radii for Br and I and at least 2 Å for each metal. Elements past Kr have def2's scalar-relativistic core potentials, and there is no other relativity, no spin–orbit coupling and no counterpoise correction. The second continuum is C-PCM, with 1.2 times the van der Waals radii (1.32 Å for H, and at least 2.4 Å for metals) and no surface tensions. The values in a vacuum are on the same structures. There most ions with two or more negative charges don't bind their last electrons, which only the basis holds in. Open shells are unrestricted. Several fillings of the centre's open shell were tried where its levels lie close.", "water": "With outer waters, a water molecule's chemical potential is the step from (H₂O)₁₂ to (H₂O)₁₃, by the means of about 16 searches of each. Without them, it's that of one molecule in the continuum, at 55.34 mol/L.", "protons": "With outer waters, the proton's chemical potential is calculated, as the step from (H₂O)₁₂ to H⁺(H₂O)₁₂. Without them it isn't calculated: its hydration free energy is −1112.5 kJ/mol, which Tissandier and colleagues derived from measurements (as given by Kelly, Cramer and Truhlar, J. Phys. Chem. B 111, 408).", "electrons": "The electron is at the standard hydrogen electrode, with H₂ gas at 1 bar calculated in the same method.", "properties": "Charges, spins and Wiberg's bond orders are of ωB97M-V's orbitals in SMD, in intrinsic atomic orbitals that are built on the free atoms' Hartree–Fock orbitals. The frontier levels are that calculation's too, where the lowest empty one is often a diffuse state, and the dipole is about the centre of mass.", "tests": "Of 464 species that were searched again with twice the starts, 13 came out over 14 kJ/mol lower with outer waters, which is 2.5 powers of ten in a constant, and 13 as much higher. The largest fall was 25 kJ/mol. Of 925 searches of outer waters on ions that had several, 1 ended over 25 kJ/mol above their middle one, or the lower of two. Such a stray is left out, but wouldn't be noticed in a complex with a ligand, which nearly always has only one. In 189 reactions with no outer waters, ωB97M-V/def2-QZVPPD was 2.9 kJ/mol from the main method on average (4.2% of their free energies' mean size). In 189 reactions with no outer waters, ωB97M-V by Psi4 was 0.9 kJ/mol from the main method on average (1.3% of their free energies' mean size).", "runs": "The runs below include those on rival forms, whose warnings needn't apply to the forms that are used."}, "doubts": ["Some of these results are doubtful; see the notes after them."], "results": [{"model": "with 12 outer waters", "equation": "[Mn(OH)₄(H₂O)₂]⁻ + e⁻ ⇌ [Mn(OH)₄]²⁻ + 2 H₂O", "known_error": "Against 76 potentials that were measured, or follow from measured constants, ωB97M-V's values with 12 outer waters were 0.20 V off on average (34% of their mean size), with a mean error of +0.12. The other methods' average misses were: PBE0-D3(BJ) 0.19, r²SCAN-D4 0.31, CCSD(T) 0.08 (on 12). Between like-charged cases that differ only in the ion or the ligand, the 104 changes were off by 35% of their measured mean size, and 96% of the 83 of 0.2 V or more had the right sign. Within one oxidation state, the 46 changes were off by 14% of their measured mean size, and 100% of the 35 of 0.2 V or more had the right sign. The check of ωB97M-V, whose marks were 0.3 V, 50% and 85%, was passed. For the 4 with this case's charges, the mean error was +0.44. For the 7 with this ion, the mean error was +0.19, with a standard deviation of 0.16. For the 47 with only water's ligands, the mean error was +0.14, with a standard deviation of 0.27.", "scatter": "Independent searches of one solute's outer waters scatter by about 6 kJ/mol, which here is a standard deviation of about 0.06 in the value.", "standard potential against the hydrogen electrode, in V": {"ωB97M-V": -0.31, "PBE0-D3(BJ)": -0.13, "r²SCAN-D4": -0.74}, "agreement": "The 3 methods agree in sign, and span 0.61, or 197% of ωB97M-V's value. They share the structures and the model of the water, whose errors aren't in that spread."}, {"model": "with no outer waters", "equation": "[Mn(OH)₄(H₂O)₂]⁻ + e⁻ ⇌ [Mn(OH)₄]²⁻ + 2 H₂O", "known_error": "Against 76 potentials that were measured, or follow from measured constants, ωB97M-V's values with no outer waters were 0.47 V off on average (83% of their mean size), with a mean error of +0.43. The other methods' average misses were: PBE0-D3(BJ) 0.36, r²SCAN-D4 0.27, LC-ωPBE-D3(BJ) 0.44, CCSD(T) 0.29 (on 12). Between like-charged cases that differ only in the ion or the ligand, the 104 changes were off by 29% of their measured mean size, and 99% of the 83 of 0.2 V or more had the right sign. Within one oxidation state, the 46 changes were off by 18% of their measured mean size, and 100% of the 35 of 0.2 V or more had the right sign. The check of ωB97M-V, whose marks were 0.3 V, 50% and 85%, was missed. For the 4 with this case's charges, the mean error was +0.18. For the 7 with this ion, the mean error was +0.57, with a standard deviation of 0.27. For the 47 with only water's ligands, the mean error was +0.43, with a standard deviation of 0.37.", "standard potential against the hydrogen electrode, in V": {"ωB97M-V": -0.38, "PBE0-D3(BJ)": -0.62, "r²SCAN-D4": -1.17, "LC-ωPBE-D3(BJ)": -0.53}, "agreement": "The 4 methods agree in sign, and span 0.79, or 208% of ωB97M-V's value. They share the structures and the model of the water, whose errors aren't in that spread.", "in_another_continuum": {"ωB97M-V in C-PCM": -0.62}}], "free_energy's_parts_kJ_per_mol, with H₂ as the reductant": {"ωB97M-V energy in a vacuum": 1889.5, "ωB97M-V SMD solvation": -646.5, "the protons' cited hydration": -1112.5, "B3LYP-D4 nuclear motion, with spin and symmetry": -93.5, "total with no outer waters": 36.9, "ωB97M-V change to the model with outer waters": -7.1, "total with 12 outer waters": 29.8}, "species": [{"species": "[Mn(OH)₄(H₂O)₂]⁻", "spin": "quintet", "spins_tried": ["quintet"], "ωB97M-V_⟨S²⟩": 6.037, "coordination_number": 6, "shape": "octahedral", "opposite_each_other": ["H₂O and H₂O", "OH and OH", "OH and OH"], "bonds_to_the_centre": [{"donor": "OH", "B3LYP-D4_lengths_Å": [1.911, 1.911, 1.912, 1.912], "ωB97M-V_bond_orders": [0.47, 0.47, 0.47, 0.47]}, {"donor": "H₂O", "B3LYP-D4_lengths_Å": [2.51, 2.511], "ωB97M-V_bond_orders": [0.09, 0.09]}], "ωB97M-V_charges_e": {"Mn": 1.63, "OH, on average": -0.68, "H₂O, on average": 0.04}, "ωB97M-V_spin_on_the_centre": 3.87, "most_positive_proton": {"on": "O", "ωB97M-V_charge_e": 0.416, "B3LYP-D4_bond_length_Å": 0.97}, "ωB97M-V_levels_eV": {"highest filled": -9.58, "lowest empty": 0.712}, "ωB97M-V_dipole_D": 0.19, "ωB97M-V_SMD_solvation_energy_kJ_per_mol": -362.9, "B3LYP-D4_zero_point_energy_kJ_per_mol": 256.8, "symmetry_number": 8, "searched": {"relaxations by the learned potential": 528, "constitutions ranked by DFT": 12, "forms that DFT began to relax": 16}, "other_forms": [{"form": "[Mn(OH)₄(H₂O)]⁻", "spin": "quintet", "shape": "square pyramidal", "donors": {"OH": 4, "H₂O": 1}, "free_energy_above_it_with_no_outer_waters_kJ_per_mol": {"ωB97M-V": -9.2, "PBE0-D3(BJ)": -13.3, "r²SCAN-D4": -10.7, "LC-ωPBE-D3(BJ)": -14.1}}, {"form": "[Mn(OH)₄]⁻", "spin": "quintet", "shape": "square planar", "donors": {"OH": 4}, "free_energy_above_it_with_no_outer_waters_kJ_per_mol": {"ωB97M-V": -0.9, "PBE0-D3(BJ)": -11.7, "r²SCAN-D4": -4.8, "LC-ωPBE-D3(BJ)": -13.0}}], "B3LYP-D4_harmonic_wavenumbers_cm⁻¹": "118i 80 81 98 123 124 125 135 143 214 227 230 253 254 284 293 298 310 321 336 347 428 520 521 522 730 736 751 757 1578 1580 3760 3762 3804 3804 3804 3806 3839 3840", "B3LYP-D4_atoms_Å": "Mn 0.000 0.000 0.000; O -0.650 1.743 0.439; O 1.435 0.216 1.245; O -1.436 -0.218 -1.242; O 0.651 -1.741 -0.442; O -1.433 -0.988 1.809; O 1.439 1.006 -1.796; H -1.991 0.575 -1.245; H 0.858 1.194 -2.550; H 0.072 -2.150 -1.102; H 1.991 -0.577 1.245; H -0.070 2.154 1.097; H -0.854 -1.097 2.580; H 2.018 0.295 -2.112; H -2.052 -0.289 2.072", "forms_compared_with_outer_waters": {"about": "Each is from its own search, and as DFT left it. Their free energies are by ωB97M-V and the learned potential's vibrations, and are unsure by about 10 kJ/mol. ", "forms": [{"form": "[Mn(OH)₄(H₂O)₂]⁻", "spin": "quintet", "shape": "octahedral", "donors": {"OH": 4, "H₂O": 2}, "free_energy_kJ_per_mol": 0}, {"form": "[Mn(OH)₄(H₂O)]⁻", "spin": "quintet", "shape": "square pyramidal", "donors": {"OH": 4, "H₂O": 1}, "free_energy_kJ_per_mol": 5}]}, "its_clusters_with_outer_waters": [{"hydrogen_bonds_given_to_the_outer_waters": 6, "hydrogen_bonds_taken_from_them": 9, "ωB97M-V_charge_on_them_e": -0.51, "B3LYP-D4_bonds_to_the_centre_Å": {"OH": [1.918, 1.922, 1.922, 1.927], "H₂O": [2.409, 2.476]}, "ωB97M-V_chemical_potential_less_that_with_no_outer_waters_kJ_per_mol": -31.1}, {"hydrogen_bonds_given_to_the_outer_waters": 7, "hydrogen_bonds_taken_from_them": 10, "ωB97M-V_charge_on_them_e": -0.54, "B3LYP-D4_bonds_to_the_centre_Å": {"OH": [1.911, 1.923, 1.923, 1.923], "H₂O": [2.411, 2.502]}, "ωB97M-V_chemical_potential_less_that_with_no_outer_waters_kJ_per_mol": -29.7}], "the_first_cluster's_B3LYP-D4_atoms_Å": "Mn 0.000 0.000 0.000; O -0.907 1.700 0.026; O 1.308 0.630 1.259; O -1.306 -0.691 -1.229; O 0.897 -1.696 -0.018; O -1.507 -0.669 1.847; O 1.416 0.704 -1.818; H -2.051 -0.081 -1.337; H 1.096 1.614 -2.019; H 0.574 -2.280 -0.719; H 2.185 0.255 1.057; H -0.502 2.284 0.692; H -0.968 -0.505 2.648; H 1.091 0.151 -2.562; H -2.222 0.007 1.825; O 1.281 3.425 4.605; H 0.437 3.654 5.022; H 1.500 2.524 4.954; O -2.004 -3.386 1.782; H -1.951 -2.409 1.885; H -2.001 -3.492 0.803; O 1.736 4.730 -0.239; H 2.688 4.618 -0.382; H 1.533 4.198 0.575; O 0.175 3.183 -1.991; H -0.348 2.692 -1.306; H 0.749 3.778 -1.455; O 0.688 -0.544 3.569; H 0.978 -0.065 2.739; H 0.797 -1.493 3.329; O -3.295 1.308 1.128; H -2.446 1.555 0.657; H -3.483 2.051 1.721; O 0.809 -3.072 2.321; H -0.128 -3.357 2.286; H 0.904 -2.580 1.463; O -1.915 -3.300 -1.009; H -1.747 -2.321 -1.105; H -2.754 -3.461 -1.464; O 0.051 -1.054 -3.514; H -0.412 -0.639 -4.256; H -0.558 -0.949 -2.731; O 1.957 0.903 5.467; H 1.501 0.288 4.835; H 1.594 0.686 6.339; O 0.990 3.178 1.843; H 1.083 3.300 2.816; H 1.224 2.223 1.667; O 3.491 -1.176 0.343; H 3.786 -1.720 1.087; H 2.564 -1.488 0.151"}, {"species": "[Mn(OH)₄]²⁻", "spin": "sextet", "spins_tried": ["sextet"], "ωB97M-V_⟨S²⟩": 8.754, "coordination_number": 4, "shape": "tetrahedral", "bonds_to_the_centre": [{"donor": "OH", "B3LYP-D4_lengths_Å": [2.066, 2.067, 2.07, 2.07], "ωB97M-V_bond_orders": [0.28, 0.28, 0.28, 0.28]}], "ωB97M-V_charges_e": {"Mn": 1.36, "OH, on average": -0.84}, "ωB97M-V_spin_on_the_centre": 4.74, "most_positive_proton": {"on": "O", "ωB97M-V_charge_e": 0.359, "B3LYP-D4_bond_length_Å": 0.967}, "ωB97M-V_levels_eV": {"highest filled": -7.702, "lowest empty": 0.874}, "ωB97M-V_dipole_D": 4.83, "ωB97M-V_SMD_solvation_energy_kJ_per_mol": -947.8, "B3LYP-D4_zero_point_energy_kJ_per_mol": 116.9, "B3LYP-D4_symmetric_stretch_of_the_bonds_to_the_centre_cm⁻¹": 404, "symmetry_number": 12, "searched": {"relaxations by the learned potential": 528, "constitutions ranked by DFT": 16, "forms that DFT began to relax": 17}, "B3LYP-D4_harmonic_wavenumbers_cm⁻¹": "46i 64 75 93 99 103 103 108 118 368 378 380 404 471 489 501 507 3810 3811 3813 3813", "B3LYP-D4_atoms_Å": "Mn 0.000 0.000 0.000; O 0.126 1.514 -1.406; O 1.752 -0.323 1.047; O -0.504 -1.778 -0.932; O -1.357 0.628 1.427; H -2.165 1.011 1.057; H 0.635 1.274 -2.193; H 2.283 -1.056 0.707; H -0.950 -1.655 -1.782", "its_clusters_with_outer_waters": [{"hydrogen_bonds_given_to_the_outer_waters": 4, "hydrogen_bonds_taken_from_them": 8, "ωB97M-V_charge_on_them_e": -0.85, "B3LYP-D4_bonds_to_the_centre_Å": {"OH": [2.06, 2.06, 2.07, 2.084]}, "ωB97M-V_chemical_potential_less_that_with_no_outer_waters_kJ_per_mol": -62.1}, {"hydrogen_bonds_given_to_the_outer_waters": 3, "hydrogen_bonds_taken_from_them": 8, "ωB97M-V_charge_on_them_e": -0.85, "B3LYP-D4_bonds_to_the_centre_Å": {"OH": [2.048, 2.054, 2.083, 2.085]}, "ωB97M-V_chemical_potential_less_that_with_no_outer_waters_kJ_per_mol": -63.3}], "the_first_cluster's_B3LYP-D4_atoms_Å": "Mn 0.000 0.000 0.000; O -0.984 1.265 -1.294; O 1.890 0.597 0.560; O 0.102 -1.904 -0.806; O -1.244 0.142 1.666; H -2.087 0.524 1.368; H -0.971 1.027 -2.239; H 2.605 0.077 0.149; H 0.874 -2.394 -0.467; O 0.079 -2.017 -3.390; H 0.093 -1.999 -2.369; H -0.499 -2.757 -3.626; O -0.172 3.743 -0.718; H 0.695 3.596 -0.280; H -0.475 2.822 -0.973; O 1.322 -2.572 2.918; H 0.340 -2.524 2.794; H 1.606 -1.630 3.043; O -1.401 -2.348 2.532; H -1.399 -1.389 2.224; H -1.608 -2.847 1.711; O 2.280 3.166 0.556; H 2.179 2.153 0.536; H 3.026 3.358 -0.030; O 3.920 -1.219 -0.525; H 3.428 -1.974 -0.122; H 4.731 -1.142 -0.001; O 2.346 -3.200 0.518; H 2.621 -4.128 0.520; H 1.987 -3.015 1.432; O -0.360 1.204 3.864; H -0.806 0.744 4.590; H -0.756 0.808 3.014; O -3.360 1.398 -0.178; H -3.518 2.338 -0.008; H -2.470 1.367 -0.656; O -0.912 0.410 -4.108; H -1.836 0.290 -4.372; H -0.590 -0.502 -3.885; O 2.084 0.052 3.143; H 2.040 0.273 2.160; H 1.276 0.476 3.512; O -1.874 -3.422 -0.021; H -1.601 -4.335 -0.187; H -1.107 -2.849 -0.360"}], "notes_on_the_results": {"doubts": ["[Mn(OH)₄(H₂O)₂]⁻: It has an imaginary wavenumber of 118i cm⁻¹, which was counted as real, so it may not be a minimum."]}, "run_times": ["a search by a learned potential (OrbMol-v2, with a cheap continuum), with single points by B3LYP-D4 in C-PCM water in PySCF, 3 runs (3 to 12 atoms): 18 to 120 s each on 8 vCPUs (AMD EPYC).", "relaxation of the likeliest forms by B3LYP-D4 in C-PCM water, in PySCF, 6 runs (12 to 15 atoms): 219 to 479 s each on 8 vCPUs (AMD EPYC, Intel Xeon).", "a search by a learned potential (OrbMol-v2, with a cheap continuum), with single points and forces by B3LYP-D4 in C-PCM water in PySCF, 2 runs (15 atoms): 138 to 236 s each on 8 vCPUs (AMD EPYC).", "a search by a learned potential (OrbMol-v2, with a cheap continuum and a closed-shell stand-in for the centre), with single points and forces by B3LYP-D4 in C-PCM water in PySCF, 4 runs (9 to 15 atoms): 71 to 157 s each on 8 vCPUs (AMD EPYC, Intel Xeon).", "relaxation of the likeliest forms by B3LYP-D4 in C-PCM water, in PySCF, 4 runs (3 to 9 atoms): 17 to 349 s each on 4 vCPUs (AMD EPYC, Intel Xeon).", "vibrations by B3LYP-D4 in C-PCM water, in PySCF, 4 runs (2 to 9 atoms): 5 to 245 s each on 4 vCPUs (AMD EPYC).", "def2-TZVPD single points in PySCF, in four functionals in SMD water, and in ωB97M-V also in C-PCM and a vacuum, 11 runs (2 to 15 atoms): 5 to 421 s each on 4 vCPUs (AMD EPYC, Intel Xeon).", "vibrations by B3LYP-D4 in C-PCM water, in PySCF, 2 runs (12 to 15 atoms): 127 to 182 s each on 16 vCPUs (AMD EPYC).", "a search of outer waters by a learned potential (OrbMol-v2, with a cheap continuum), 8 runs (45 to 51 atoms): 493 to 945 s each on 32 vCPUs (AMD EPYC, Intel Xeon).", "relaxation with outer waters by B3LYP-D4 in C-PCM water, in PySCF, 16 runs (45 to 51 atoms): 615 to 2,892 s each on 16 vCPUs (AMD EPYC, Intel Xeon).", "a search of outer waters by a learned potential (OrbMol-v2, with a cheap continuum), with a closed-shell stand-in for the centre, 8 runs (45 to 51 atoms): 469 to 1,543 s each on 32 vCPUs (AMD EPYC, Intel Xeon).", "def2-TZVPD single points in PySCF, in three functionals in SMD water, 8 runs (45 to 51 atoms): 853 to 1,444 s each on 16 vCPUs (AMD EPYC, Intel Xeon).", "vibrations with outer waters by B3LYP-D4 in C-PCM water, in PySCF, 10 runs (45 to 51 atoms): 1,046 to 1,837 s each on 32 vCPUs (AMD EPYC, Intel Xeon).", "a search for forms with more bound waters by a learned potential (OrbMol-v2, with a cheap continuum), with single points by B3LYP-D4 in C-PCM water in PySCF (15 atoms): 87 s on 8 vCPUs (AMD EPYC).", "relaxation by B3LYP-D4 in C-PCM water, in PySCF (2 atoms): 17 s on 4 vCPUs (AMD EPYC)."]}